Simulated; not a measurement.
{"formula": "ZrPtGa", "space_group": "P-62c", "property": "plasma frequency and Fermi velocity", "method": {"name": "r²SCAN", "program": "The DFT code and BoltzTraP2 26.3.1", "known_error": "In our tests on 28 metals, its plasma frequencies missed the measured ones by 13% in the median and were mostly too high, most of all in the magnets Fe and FeSn, at 1.7 and 2.6 times the measured."}, "notes": ["BoltzTraP2 interpolated the bands from 370 irreducible k-points. The sums over the Fermi surface are at 300 K, without spin–orbit coupling. The plasma frequency is Drude's, unscreened. All electrons are taken to have one mean free path λ, which isn't calculated. Correlations that make electrons heavier are left out."], "structure": {"cell": {"a": 7.156, "c": 7.122}, "sites": [["Zr", "6h", 0.0219, 0.4087, 0.25], ["Pt", "2b", 0, 0, 0.25], ["Pt", "4f", "1/3", "2/3", 0.5316], ["Ga", "6g", 0.7332, 0, 0]], "relaxed_in": "r²SCAN", "starting_structure": "a calculated one from the Materials Project"}, "values": {"plasma_frequency_eV": 1.83, "rms_fermi_velocity_1e5_m_per_s": 2.45, "resistivity_times_mean_free_path_1e-16_ohm_m2": 39.0, "lowest_plasma_frequency_eV": 1.1, "highest_plasma_frequency_eV": 2.77, "resistivity_times_mean_free_path_along_best_axis_1e-16_ohm_m2": 18.8, "resistivity_times_mean_free_path_along_worst_axis_1e-16_ohm_m2": 83.8}, "ground_state": {"method": "r²SCAN", "program": "dft", "energy_above_hull_meV_per_atom": 0, "magnetic_order": "none"}, "notes_on_the_results": {"notes": ["The plasma frequency is 1.10 eV in the ab plane and 2.77 along c, with a root mean square of 1.83.", "The resistivity times λ is 83.8 × 10⁻¹⁶ Ω m² in the ab plane and 18.8 along c, with a harmonic mean of 39.0.", "The remaining notes are on the crystal's structure and ground state.", "Spin–orbit coupling takes the ground state's density of states at the Fermi level from 0.36 to 0.27 per eV per atom."]}, "run_times": {"this_property": ["r²SCAN single point with band energies, 7 runs (18 atoms, 6×6×6 k-mesh): from 17 s (bands at 32 k-points) to 75 s (bands at 370 k-points) on 16 vCPUs (AMD EPYC), summing to 5.7 min.", "BoltzTraP2, band interpolation and Boltzmann transport, 4 runs (18 atoms, 6 bands): from 2 s (32 irreducible k-points) to 3 s (370 irreducible k-points) on 4 vCPUs (AMD EPYC), summing to 9 s.", "Together these used 92 vCPU-minutes."]}}